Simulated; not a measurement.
{"material": "amorphous Si₆₅Al₃₅ oxide", "family": "silicate glasses and oxynitrides", "design": {"base": "Si", "second": "Al", "second_percent": 35, "third": null, "third_percent": 0, "fourth": null, "fourth_percent": 0, "nitrogen": 0}, "nominal_atomic_percent": {"Al": 12.39, "O": 64.6, "Si": 23.01}, "method": "One cell of this glass, which learned potentials quenched from the melt and DFT then relaxed. One cell's values scatter about the glass's. Springs kept the hot anions from pairing. So fast a quench leaves more disorder than a real glass has, and the composition may really crystallise or unmix. VASP then calculated the cells in r²SCAN+rVV10 at one k-point, without spin. A cell counts as relaxed if no force is over 0.15 eV/Å. A learned potential proposes how the ions follow a strain or a field, and directions in which it slides are pinned. That can leave one cell's modulus a fifth too high. The moduli are Voigt's averages, an upper bound. Neighbours are counted within 1.32 times the cation's usual distance to its three nearest anions, and their means are over the cations. The mean bond length averages each kind of bond's median. The formation energy is from the elements' crystals and molecules, whose runs had their own cutoff and k-meshes, with no correction. The electrons' responses are plain r²SCAN's. The spectrum is of independent electrons on a finer mesh, with the empty bands raised by HSE06's shift. Tauc's line is fitted where α is 30,000 to 200,000 per cm, and no gap is given where it ends well below the cells' lowest transitions. The index is at 633 nm, from ε∞ in a finite field, with that spectrum's dispersion.", "check_against_measurements": {"summary": "Against measurements on dense films and bulk glasses of oxides and oxynitrides, this method's mean error, and its root-mean-square error in a change, were: density 1% low and 5% (45 cases); Young's modulus 18% low and 21% (29 cases); index 1% high and 3% (34 cases); dielectric constant κ 3% low and 37% (76 cases); Tauc gap 13% low and 23% (31 cases, and 1 with no value). Over amorphous materials of all sorts, they were 1% high and 2% for 50 bond lengths, and 1% high and 13% for 53 coordination numbers. No formation energy or thermal conductivity was compared.", "properties": {"density": {"bar": "met", "least_change_taken_as_resolved": "12%"}, "Young's modulus": {"bar": "missed, with an error in a change of 21% (23% among films), against a bar of 11% and 64% for predicting no change", "least_change_taken_as_resolved": "26%"}, "refractive index": {"bar": "missed, with an error in a change of 4.1% among films, against a bar of 3.5% and 19% for predicting no change", "least_change_taken_as_resolved": "7%"}, "dielectric constant κ": {"bar": "missed, with an error in a change of 37% (45% among films), against a bar of 15% and 90% for predicting no change", "least_change_taken_as_resolved": "57%"}, "Tauc gap": {"bar": "missed, with an error in a change of 23%, against a bar of 9% and 39% for predicting no change", "least_change_taken_as_resolved": "26%"}, "mean bond length": {"bar": "missed, with an error in a change of 2.7% among films, against a bar of 2% and 22% for predicting no change", "least_change_taken_as_resolved": "4%"}, "mean coordination number": {"bar": "missed, with an error in a change of 13% (15% among films), against a bar of 10% and 69% for predicting no change", "least_change_taken_as_resolved": "17%"}}}, "atoms_in_the_cell": {"Al": 12, "O": 64, "Si": 23}, "density_g_per_cm3": 2.307, "youngs_modulus_gpa": 71.676, "mean_coordination": 3.971, "mean_bond_length_angstrom": 1.658, "formation_energy_ev_per_atom": -2.991, "static_dielectric_constant": 4.334, "refractive_index": 1.494, "tauc_gap_ev": 6.421, "bulk_modulus_gpa": 48.755, "shear_modulus_gpa": 28.557, "electronic_dielectric_constant": 2.207, "hse06_gap_between_levels_at_gamma_ev": 5.457, "failures": [], "structure_from_the_learned_potential": {"cubic_cell_side_angstrom": 11.29, "positions_angstrom": {"Al": [[8.213, 6.011, 10.538], [2.445, 10.063, 0.935], [5.682, 9.221, 0.587], [7.424, 8.794, 9.303], [8.796, 8.698, 0.821], [2.533, 1.71, 1.51], [6.6, 6.317, 7.913], [8.821, 2.055, 1.962], [7.171, 5.528, 4.722], [3.096, 9.228, 3.83], [2.69, 6.666, 4.374], [4.319, 9.87, 9.726]], "O": [[3.175, 5.334, 1.147], [1.829, 5.676, 3.306], [1.539, 0.076, 7.701], [3.319, 4.29, 9.954], [7.573, 5.531, 9.04], [0.23, 1.662, 6.019], [6.412, 8.718, 3.719], [11.199, 3.791, 4.468], [2.169, 6.546, 8.655], [9.06, 2.651, 3.551], [4.497, 3.618, 6.365], [2.498, 2.33, 8.51], [9.704, 3.049, 0.428], [9.655, 3.507, 9.035], [10.065, 5.395, 10.761], [3.435, 5.911, 5.714], [3.861, 0.037, 8.987], [9.236, 8.073, 2.383], [4.714, 5.965, 7.984], [6.896, 7.966, 7.906], [0.785, 3.792, 9.832], [10.461, 8.251, 4.699], [5.315, 4.111, 0.305], [1.669, 9.354, 10.868], [11.03, 5.7, 8.265], [1.903, 8.261, 4.858], [8.576, 10.005, 9.043], [7.216, 2.583, 1.548], [4.747, 1.883, 4.385], [3.975, 10.611, 4.286], [10.083, 0.257, 7.504], [5.437, 7.76, 1.488], [8.755, 4.987, 4.77], [4.111, 10.005, 0.242], [6.251, 0.043, 3.18], [3.914, 0.84, 2.106], [1.365, 0.265, 1.413], [4.361, 6.493, 10.427], [2.451, 2.118, 11.135], [7.295, 9.717, 1.404], [6.191, 6.096, 3.48], [10.315, 9.242, 0.28], [0.549, 1.349, 3.508], [11.079, 10.08, 2.997], [2.261, 3.171, 2.395], [8.097, 7.765, 10.746], [3.698, 1.127, 6.611], [9.912, 0.732, 1.741], [11.111, 10.612, 9.588], [9.2, 1.074, 9.921], [2.315, 2.805, 5.057], [6.247, 5.558, 6.224], [3.882, 8.482, 8.773], [0.003, 7.943, 9.495], [7.69, 5.077, 0.597], [0.652, 4.694, 1.071], [4.075, 7.659, 3.796], [7.406, 2.972, 10.334], [0.505, 7.794, 6.93], [0.371, 10.253, 5.781], [2.394, 9.147, 2.331], [6.035, 9.443, 10.165], [8.601, 10.136, 3.78], [9.797, 4.854, 2.383]], "Si": [[8.956, 2.608, 10.18], [9.857, 9.104, 3.445], [0.016, 0.272, 2.397], [0.773, 2.421, 4.706], [0.234, 0.246, 6.775], [0.461, 8.665, 5.586], [1.98, 4.7, 2.045], [4.694, 0.522, 3.476], [3.702, 6.937, 9.002], [10.788, 4.592, 9.374], [7.156, 10.007, 3.078], [2.924, 0.849, 8.004], [9.701, 11.103, 9.012], [0.144, 9.281, 10.434], [10.364, 4.539, 0.92], [3.777, 2.354, 5.589], [0.655, 7.056, 8.343], [2.259, 3.077, 9.901], [4.083, 5.049, 11.152], [6.863, 3.691, 0.436], [4.584, 5.202, 6.496], [5.541, 7.509, 3.054], [9.718, 4.07, 3.843]]}}, "structure_relaxed_by_dft": {"cubic_cell_side_angstrom": 11.28, "positions_angstrom": {"Al": [[8.191, 6.008, 10.536], [2.454, 10.038, 0.929], [5.686, 9.207, 0.579], [7.425, 8.781, 9.288], [8.786, 8.69, 0.819], [2.528, 1.71, 1.504], [6.589, 6.306, 7.906], [8.813, 2.041, 1.957], [7.169, 5.517, 4.726], [3.098, 9.219, 3.83], [2.685, 6.667, 4.366], [4.322, 9.867, 9.72]], "O": [[3.166, 5.332, 1.147], [1.815, 5.679, 3.305], [1.542, 0.06, 7.685], [3.315, 4.288, 9.938], [7.546, 5.515, 9.046], [0.235, 1.657, 6.004], [6.415, 8.703, 3.715], [11.202, 3.785, 4.454], [2.156, 6.544, 8.65], [9.064, 2.641, 3.541], [4.491, 3.619, 6.372], [2.468, 2.327, 8.493], [9.686, 3.051, 0.425], [9.636, 3.505, 9.017], [10.038, 5.393, 10.746], [3.423, 5.913, 5.71], [3.85, 0.053, 9.005], [9.222, 8.054, 2.377], [4.704, 5.977, 7.976], [6.923, 7.947, 7.888], [0.776, 3.807, 9.818], [10.452, 8.228, 4.692], [5.305, 4.117, 0.31], [1.675, 9.325, 10.858], [10.998, 5.703, 8.247], [1.904, 8.259, 4.851], [8.587, 9.985, 9.056], [7.208, 2.565, 1.545], [4.763, 1.89, 4.389], [3.956, 10.618, 4.282], [10.079, 0.259, 7.509], [5.444, 7.748, 1.482], [8.752, 4.976, 4.781], [4.119, 9.993, 0.245], [6.244, 0.037, 3.181], [3.92, 0.865, 2.106], [1.382, 0.248, 1.404], [4.349, 6.497, 10.418], [2.423, 2.126, 11.123], [7.294, 9.706, 1.4], [6.183, 6.078, 3.486], [10.308, 9.23, 0.288], [0.569, 1.333, 3.498], [11.078, 10.057, 2.988], [2.235, 3.168, 2.392], [8.084, 7.759, 10.739], [3.707, 1.122, 6.614], [9.92, 0.733, 1.724], [11.115, 10.622, 9.605], [9.188, 1.074, 9.921], [2.326, 2.794, 5.048], [6.236, 5.557, 6.22], [3.878, 8.488, 8.759], [11.265, 7.945, 9.481], [7.682, 5.071, 0.608], [0.643, 4.701, 1.063], [4.074, 7.652, 3.789], [7.388, 2.97, 10.326], [0.506, 7.791, 6.92], [0.358, 10.243, 5.765], [2.403, 9.134, 2.329], [6.034, 9.426, 10.146], [8.604, 10.122, 3.777], [9.779, 4.854, 2.384]], "Si": [[8.938, 2.608, 10.168], [9.856, 9.085, 3.436], [0.031, 0.262, 2.385], [0.784, 2.415, 4.693], [0.233, 0.243, 6.763], [0.462, 8.655, 5.574], [1.966, 4.703, 2.044], [4.694, 0.533, 3.474], [3.69, 6.94, 8.992], [10.762, 4.596, 9.361], [7.156, 9.995, 3.077], [2.918, 0.846, 8.001], [9.7, 11.097, 9.018], [0.147, 9.272, 10.43], [10.346, 4.541, 0.919], [3.785, 2.351, 5.592], [0.642, 7.054, 8.333], [2.243, 3.083, 9.884], [4.074, 5.051, 11.141], [6.849, 3.684, 0.442], [4.574, 5.205, 6.493], [5.539, 7.494, 3.052], [9.714, 4.064, 3.843]]}}, "run_times": ["melt and quench on the learned potential PET-MAD-S 1.6, 3 runs (99 atoms): 3,892 to 4,091 s each on 4 vCPUs (AMD EPYC, Intel Xeon).", "r²SCAN+rVV10 relaxation in VASP, 6 runs (96 to 99 atoms): 202 to 366 s each on 16 vCPUs (AMD EPYC, Intel Xeon).", "r²SCAN response to a field in VASP, 4 runs (96 to 99 atoms): 764 to 1,531 s each on 16 vCPUs (AMD EPYC, Intel Xeon).", "r²SCAN+rVV10 force constants in VASP, 4 runs (96 to 99 atoms): 385 to 668 s each on 16 vCPUs (AMD EPYC, Intel Xeon).", "r²SCAN+rVV10 elastic constants in VASP, 6 runs (96 to 99 atoms): 527 to 1,109 s each on 16 vCPUs (AMD EPYC, Intel Xeon).", "HSE06 levels in VASP, 4 runs (96 to 99 atoms): 106 to 147 s each on 16 vCPUs (AMD EPYC, Intel Xeon).", "r²SCAN optical spectrum in VASP, 4 runs (96 to 99 atoms): 313 to 593 s each on 16 vCPUs (AMD EPYC, Intel Xeon).", "r²SCAN response to a field in VASP (again, by damped steps, as the Born charges had missed their sum rule) (99 atoms): 1,891 s on 16 vCPUs (AMD EPYC).", "melt and quench on the learned potential PET-MAD-S 1.6 (with VASP's single points, to correct its pressure), 3 runs (96 atoms): 5,797 to 6,787 s each on 4 vCPUs (AMD EPYC)."]}